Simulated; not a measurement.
{"formula": "Co3Zn2", "space_group": "R-3m", "property": "Bader charges", "method": {"name": "r²SCAN, with Bader's analysis of the density", "program": "our DFT code", "known_error": "In our tests on over 100 crystals, our DFT code's and VASP's mean charges of an element differed by 0.01 e in the median, and by about 0.3 e at most, in perchlorates, where our DFT code's match a calculation with all the electrons."}, "notes": ["A Bader charge is not an oxidation state: in a salt it's usually smaller, and in an alloy it also counts how the atoms share the space.", "Our own script averages the atoms' charges, and gives any maximum of the density on a bond between two like atoms of a non-metal or metalloid to those atoms.", "Electrons between the atoms, as in an electride, count as an atom's unless the density has a maximum there.", "The remaining notes are on the crystal's structure and ground state.", "r²SCAN puts the magnetic metals Cr, Fe and Co too low in energy beside many of their compounds, so one that has been made can seem unstable, most of all where that element is among its competing phases.", "r²SCAN can give a metal moments that are too large, or that the real one lacks, and can choose the wrong order."], "caution": "The crystal's structure or ground state is in some doubt; see the notes after the results.", "structure": {"cell": {"a": 2.548, "c": 31.326}, "sites": [["Co", "3a", 0, 0, 0], ["Co", "6c", 0, 0, 0.1975], ["Zn", "6c", 0, 0, 0.4015]], "relaxed_in": "r²SCAN", "starting_structure": "a calculated one from the Alexandria database"}, "values": {"mean_charges_e": {"Co": -0.05, "Zn": 0.07}, "mean_basin_volumes_Å3": {"Co": 11.7, "Zn": 11.8}}, "ground_state": {"method": "r²SCAN", "program": "our DFT code", "energy_above_hull_meV_per_atom": 86, "magnetic_order": "ferrimagnetic", "kind_of_order_is_decided_in_this_method": false}, "notes_on_the_results": {"notes": ["The remaining notes are on the crystal's structure and ground state.", "The magnetic order is undecided, since the lowest states are too close to rank with confidence."]}, "run_times": {"this_property": ["Our DFT code, r²SCAN single point with Bader charges (5 atoms, 1,600 k-points, spin-polarised): 67 s on 4 vCPUs (Intel Xeon)."]}}